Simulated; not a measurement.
{"material": "amorphous Y₀.₉Ti₀.₁O₁.₅₅ on GaN", "family": "amorphous insulators on GaN and silicon carbide", "design": {"channel": "GaN", "host": "Y", "guest": "Ti", "share": 0.1, "nitrogen": 0}, "what": "one periodic stack of amorphous Y₀.₉Ti₀.₁O₁.₅₅ and GaN(0001), with two interfaces", "formula": "Ga120Ti4Y36H18N120O71", "method": "Quenched from the melt with the learned potential PET-MAD, and partly relaxed in r²SCAN with the channel's inner planes held. The barriers use this stack's line-up, HSE06 edges for the channel, and dielectric-dependent PBE0 edges for the vibrating glass. The channel is two mirrored halves, whose backs are capped with hydrogen and face each other across a gap.", "check_against_measurements": {"summary": "Barriers for holes were compared with 18 photoemission values from three groups, mostly of simple oxides on GaN. A change of insulator within one group's values was 0.63 eV off, against 1.03 eV for predicting no change, but among the metal oxides alone it was hardly better than predicting no change. Barriers for electrons failed the same check (1.6 eV off, no better than no change), and oxynitrides, the interface's own dipole and the other properties are unchecked.", "properties": {"barrier for holes": {"bar": "missed, with an error in a change of 0.63 eV, where 0.5 was allowed and predicting no change gives 1.03", "least_change_taken_as_resolved": "0.65 eV"}}, "failed": {"barrier for electrons": "an error in a change of 1.63 eV, against a bar of 0.50 and 1.60 for predicting no change"}}, "known_limit": "Against 12 measured cases on GaN and SiC, ten of this method's conduction edges were within about 0.8 eV, as often high as low. MgO's was about 3 eV too low, and that of an oxide of Al and Ti 1.5 eV too high. So a change in the barrier for electrons between insulators was no better than predicting none.", "caveats": ["By our own rule, a cell is partly crystallised if its cations' strongest Bragg peak is over half a perfect crystal's. Glassy ones have 0.15 to 0.4 of it, and some lie between.", "The hybrid's gaps of these glasses can miss those of real films by about 2 eV either way. Silica's is 9.9 eV against a measured 8.9 (Afanas'ev and Stesmans, 2000), and MgO's barriers on GaN are 2.3 eV for holes and 0.1 for electrons, against a measured 1.2 and 2.8 (Supardan and colleagues, 2019)."], "quench_ps": 13.8, "partly_crystallised": false, "strongest_bragg_peak_of_the_cations": 0.473, "barriers_ev": {"electrons": 1.584, "holes": 1.006}, "r2scan_gap_at_one_k_point_ev": 2.387, "largest_force_left_ev_angstrom": 0.08, "structure_from_learned_potential": {"lattice_angstrom": [[9.567, 5.524, 0.0], [-9.567, 5.524, 0.0], [0.0, 0.0, 46.172]], "sites_fractional": [["Ga", 0.9943, 0.4885, 0.609], ["Ga", 0.1679, 0.8329, 0.6], ["Ga", 0.9976, 0.0079, 0.6086], ["Ga", 0.1832, 0.3404, 0.6073], ["Ga", 0.3313, 0.6722, 0.6101], ["Ga", 0.3295, 0.1529, 0.608], ["Ga", 0.5036, 0.5006, 0.6071], ["Ga", 0.6596, 0.8201, 0.6089], ["Ga", 0.5184, 0.0033, 0.6085], ["Ga", 0.6647, 0.3403, 0.6075], ["Ga", 0.8512, 0.6737, 0.6077], ["Ga", 0.8381, 0.1677, 0.6089], ["N", 0.1605, 0.6609, 0.5944], ["N", 0.3428, 0.9944, 0.5934], ["N", 0.1695, 0.1655, 0.594], ["N", 0.3414, 0.5118, 0.5935], ["N", 0.4998, 0.8307, 0.5941], ["N", 0.4921, 0.3264, 0.5937], ["N", 0.6767, 0.6647, 0.594], ["N", 0.8257, 0.9944, 0.5946], ["N", 0.6745, 0.1757, 0.5942], ["N", 0.8365, 0.5007, 0.5935], ["N", 0.0077, 0.8462, 0.5927], ["N", 0.0082, 0.3303, 0.594], ["Ga", 0.1661, 0.6634, 0.5511], ["Ga", 0.3366, 0.0014, 0.5507], ["Ga", 0.1668, 0.1664, 0.5517], ["Ga", 0.3345, 0.5019, 0.5516], ["Ga", 0.4998, 0.8326, 0.5519], ["Ga", 0.499, 0.3326, 0.5516], ["Ga", 0.668, 0.6667, 0.5518], ["Ga", 0.8317, 0.9991, 0.5521], ["Ga", 0.6683, 0.1683, 0.5519], ["Ga", 0.8338, 0.4999, 0.5516], ["Ga", 0.9989, 0.835, 0.5504], ["Ga", 0.0008, 0.3324, 0.5519], ["N", 0.0, 0.5, 0.5376], ["N", 0.1667, 0.8333, 0.5376], ["N", 0.0, 0.0, 0.5376], ["N", 0.1667, 0.3333, 0.5376], ["N", 0.3333, 0.6667, 0.5376], ["N", 0.3333, 0.1667, 0.5376], ["N", 0.5, 0.5, 0.5376], ["N", 0.6667, 0.8333, 0.5376], ["N", 0.5, 0.0, 0.5376], ["N", 0.6667, 0.3333, 0.5376], ["N", 0.8333, 0.6667, 0.5376], ["N", 0.8333, 0.1667, 0.5376], ["Ga", 0.0, 0.5, 0.4952], ["Ga", 0.1667, 0.8333, 0.4952], ["Ga", 0.0, 0.0, 0.4952], ["Ga", 0.1667, 0.3333, 0.4952], ["Ga", 0.3333, 0.6667, 0.4952], ["Ga", 0.3333, 0.1667, 0.4952], ["Ga", 0.5, 0.5, 0.4952], ["Ga", 0.6667, 0.8333, 0.4952], ["Ga", 0.5, 0.0, 0.4952], ["Ga", 0.6667, 0.3333, 0.4952], ["Ga", 0.8333, 0.6667, 0.4952], ["Ga", 0.8333, 0.1667, 0.4952], ["N", 0.1667, 0.6667, 0.4813], ["N", 0.3333, 1.0, 0.4813], ["N", 0.1667, 0.1667, 0.4813], ["N", 0.3333, 0.5, 0.4813], ["N", 0.5, 0.8333, 0.4813], ["N", 0.5, 0.3333, 0.4813], ["N", 0.6667, 0.6667, 0.4813], ["N", 0.8333, 1.0, 0.4813], ["N", 0.6667, 0.1667, 0.4813], ["N", 0.8333, 0.5, 0.4813], ["N", 0.0, 0.8333, 0.4813], ["N", 1.0, 0.3333, 0.4813], ["Ga", 0.1667, 0.6667, 0.4389], ["Ga", 0.3333, 1.0, 0.4389], ["Ga", 0.1667, 0.1667, 0.4389], ["Ga", 0.3333, 0.5, 0.4389], ["Ga", 0.5, 0.8333, 0.4389], ["Ga", 0.5, 0.3333, 0.4389], ["Ga", 0.6667, 0.6667, 0.4389], ["Ga", 0.8333, 1.0, 0.4389], ["Ga", 0.6667, 0.1667, 0.4389], ["Ga", 0.8333, 0.5, 0.4389], ["Ga", 0.0, 0.8333, 0.4389], ["Ga", 1.0, 0.3333, 0.4389], ["N", 0.0, 0.5, 0.4251], ["N", 0.1667, 0.8333, 0.4251], ["N", 0.0, 0.0, 0.4251], ["N", 0.1667, 0.3333, 0.4251], ["N", 0.3333, 0.6667, 0.4251], ["N", 0.3333, 0.1667, 0.4251], ["N", 0.5, 0.5, 0.4251], ["N", 0.6667, 0.8333, 0.4251], ["N", 0.5, 0.0, 0.4251], ["N", 0.6667, 0.3333, 0.4251], ["N", 0.8333, 0.6667, 0.4251], ["N", 0.8333, 0.1667, 0.4251], ["Ga", 0.0, 0.5, 0.3827], ["Ga", 0.1667, 0.8333, 0.3827], ["Ga", 0.0, 0.0, 0.3827], ["Ga", 0.1667, 0.3333, 0.3827], ["Ga", 0.3333, 0.6667, 0.3827], ["Ga", 0.3333, 0.1667, 0.3827], ["Ga", 0.5, 0.5, 0.3827], ["Ga", 0.6667, 0.8333, 0.3827], ["Ga", 0.5, 0.0, 0.3827], ["Ga", 0.6667, 0.3333, 0.3827], ["Ga", 0.8333, 0.6667, 0.3827], ["Ga", 0.8333, 0.1667, 0.3827], ["N", 0.1667, 0.6667, 0.3688], ["N", 0.3333, 1.0, 0.3688], ["N", 0.1667, 0.1667, 0.3688], ["N", 0.3333, 0.5, 0.3688], ["N", 0.5, 0.8333, 0.3688], ["N", 0.5, 0.3333, 0.3688], ["N", 0.6667, 0.6667, 0.3688], ["N", 0.8333, 1.0, 0.3688], ["N", 0.6667, 0.1667, 0.3688], ["N", 0.8333, 0.5, 0.3688], ["N", 0.0, 0.8333, 0.3688], ["N", 1.0, 0.3333, 0.3688], ["H", 0.3333, 1.0, 0.3467], ["H", 0.1667, 0.1667, 0.3467], ["H", 0.3333, 0.5, 0.3467], ["H", 0.5, 0.8333, 0.3467], ["H", 0.6667, 0.6667, 0.3467], ["H", 0.6667, 0.1667, 0.3467], ["H", 0.8333, 0.5, 0.3467], ["H", 0.0, 0.8333, 0.3467], ["H", 1.0, 0.3333, 0.3467], ["Ga", 0.9968, 0.4934, 0.9985], ["Ga", 0.1627, 0.8357, 0.001], ["Ga", 0.002, 0.0036, 0.9987], ["Ga", 0.1703, 0.3409, 0.9978], ["Ga", 0.3321, 0.6684, 0.0088], ["Ga", 0.3367, 0.1713, 0.9973], ["Ga", 0.5053, 0.5011, 0.0023], ["Ga", 0.6625, 0.8275, 0.9991], ["Ga", 0.4938, 0.0, 0.9971], ["Ga", 0.6707, 0.3303, 0.0004], ["Ga", 0.8343, 0.6651, 0.0004], ["Ga", 0.8248, 0.1549, 0.9983], ["N", 0.1626, 0.6648, 0.0138], ["N", 0.3316, 0.0025, 0.0133], ["N", 0.1704, 0.1727, 0.0121], ["N", 0.3363, 0.5026, 0.0148], ["N", 0.4999, 0.8363, 0.0136], ["N", 0.5022, 0.3322, 0.0139], ["N", 0.6688, 0.6676, 0.0149], ["N", 0.8302, 0.9936, 0.0134], ["N", 0.6615, 0.1594, 0.0138], ["N", 0.8354, 0.4989, 0.0143], ["N", 0.9979, 0.836, 0.0146], ["N", 0.9967, 0.3265, 0.0124], ["Ga", 0.1635, 0.6662, 0.057], ["Ga", 0.334, 0.0013, 0.0555], ["Ga", 0.1675, 0.1672, 0.055], ["Ga", 0.3333, 0.4979, 0.0574], ["Ga", 0.503, 0.8368, 0.0567], ["Ga", 0.5001, 0.3319, 0.0561], ["Ga", 0.6678, 0.6676, 0.0565], ["Ga", 0.8336, 0.9996, 0.0556], ["Ga", 0.6663, 0.1655, 0.0557], ["Ga", 0.8334, 0.4998, 0.0561], ["Ga", 0.9992, 0.8342, 0.0562], ["Ga", 0.9992, 0.3317, 0.0551], ["N", 0.0, 0.5, 0.0701], ["N", 0.1667, 0.8333, 0.0701], ["N", 0.0, 0.0, 0.0701], ["N", 0.1667, 0.3333, 0.0701], ["N", 0.3333, 0.6667, 0.0701], ["N", 0.3333, 0.1667, 0.0701], ["N", 0.5, 0.5, 0.0701], ["N", 0.6667, 0.8333, 0.0701], ["N", 0.5, 0.0, 0.0701], ["N", 0.6667, 0.3333, 0.0701], ["N", 0.8333, 0.6667, 0.0701], ["N", 0.8333, 0.1667, 0.0701], ["Ga", 0.0, 0.5, 0.1125], ["Ga", 0.1667, 0.8333, 0.1125], ["Ga", 0.0, 0.0, 0.1125], ["Ga", 0.1667, 0.3333, 0.1125], ["Ga", 0.3333, 0.6667, 0.1125], ["Ga", 0.3333, 0.1667, 0.1125], ["Ga", 0.5, 0.5, 0.1125], ["Ga", 0.6667, 0.8333, 0.1125], ["Ga", 0.5, 0.0, 0.1125], ["Ga", 0.6667, 0.3333, 0.1125], ["Ga", 0.8333, 0.6667, 0.1125], ["Ga", 0.8333, 0.1667, 0.1125], ["N", 0.1667, 0.6667, 0.1264], ["N", 0.3333, 1.0, 0.1264], ["N", 0.1667, 0.1667, 0.1264], ["N", 0.3333, 0.5, 0.1264], ["N", 0.5, 0.8333, 0.1264], ["N", 0.5, 0.3333, 0.1264], ["N", 0.6667, 0.6667, 0.1264], ["N", 0.8333, 1.0, 0.1264], ["N", 0.6667, 0.1667, 0.1264], ["N", 0.8333, 0.5, 0.1264], ["N", 0.0, 0.8333, 0.1264], ["N", 1.0, 0.3333, 0.1264], ["Ga", 0.1667, 0.6667, 0.1687], ["Ga", 0.3333, 1.0, 0.1687], ["Ga", 0.1667, 0.1667, 0.1687], ["Ga", 0.3333, 0.5, 0.1687], ["Ga", 0.5, 0.8333, 0.1687], ["Ga", 0.5, 0.3333, 0.1687], ["Ga", 0.6667, 0.6667, 0.1687], ["Ga", 0.8333, 1.0, 0.1687], ["Ga", 0.6667, 0.1667, 0.1687], ["Ga", 0.8333, 0.5, 0.1687], ["Ga", 0.0, 0.8333, 0.1687], ["Ga", 1.0, 0.3333, 0.1687], ["N", 0.0, 0.5, 0.1826], ["N", 0.1667, 0.8333, 0.1826], ["N", 0.0, 0.0, 0.1826], ["N", 0.1667, 0.3333, 0.1826], ["N", 0.3333, 0.6667, 0.1826], ["N", 0.3333, 0.1667, 0.1826], ["N", 0.5, 0.5, 0.1826], ["N", 0.6667, 0.8333, 0.1826], ["N", 0.5, 0.0, 0.1826], ["N", 0.6667, 0.3333, 0.1826], ["N", 0.8333, 0.6667, 0.1826], ["N", 0.8333, 0.1667, 0.1826], ["Ga", 0.0, 0.5, 0.225], ["Ga", 0.1667, 0.8333, 0.225], ["Ga", 0.0, 0.0, 0.225], ["Ga", 0.1667, 0.3333, 0.225], ["Ga", 0.3333, 0.6667, 0.225], ["Ga", 0.3333, 0.1667, 0.225], ["Ga", 0.5, 0.5, 0.225], ["Ga", 0.6667, 0.8333, 0.225], ["Ga", 0.5, 0.0, 0.225], ["Ga", 0.6667, 0.3333, 0.225], ["Ga", 0.8333, 0.6667, 0.225], ["Ga", 0.8333, 0.1667, 0.225], ["N", 0.1667, 0.6667, 0.2389], ["N", 0.3333, 1.0, 0.2389], ["N", 0.1667, 0.1667, 0.2389], ["N", 0.3333, 0.5, 0.2389], ["N", 0.5, 0.8333, 0.2389], ["N", 0.5, 0.3333, 0.2389], ["N", 0.6667, 0.6667, 0.2389], ["N", 0.8333, 1.0, 0.2389], ["N", 0.6667, 0.1667, 0.2389], ["N", 0.8333, 0.5, 0.2389], ["N", 0.0, 0.8333, 0.2389], ["N", 1.0, 0.3333, 0.2389], ["H", 0.3333, 1.0, 0.261], ["H", 0.1667, 0.1667, 0.261], ["H", 0.3333, 0.5, 0.261], ["H", 0.5, 0.8333, 0.261], ["H", 0.6667, 0.6667, 0.261], ["H", 0.6667, 0.1667, 0.261], ["H", 0.8333, 0.5, 0.261], ["H", 0.0, 0.8333, 0.261], ["H", 1.0, 0.3333, 0.261], ["Y", 0.0629, 0.2548, 0.6735], ["O", 0.9829, 0.0311, 0.6484], ["O", 0.3848, 0.2518, 0.8313], ["O", 0.3144, 0.0923, 0.6469], ["O", 0.9775, 0.1072, 0.739], ["Y", 0.5673, 0.504, 0.7479], ["Y", 0.6184, 0.7508, 0.8662], ["O", 0.3435, 0.8814, 0.8361], ["O", 0.1388, 0.7874, 0.7848], ["O", 0.7823, 0.9192, 0.8973], ["O", 0.6617, 0.9336, 0.8437], ["O", 0.8126, 0.713, 0.8509], ["Y", 0.2809, 0.9795, 0.9324], ["O", 0.652, 0.427, 0.8591], ["O", 0.8427, 0.8208, 0.6908], ["Y", 0.8309, 0.8347, 0.9377], ["Y", 0.8573, 0.8663, 0.7391], ["O", 0.413, 0.6632, 0.7244], ["O", 0.2027, 0.1799, 0.694], ["O", 0.239, 0.3584, 0.6458], ["O", 0.9814, 0.0977, 0.8467], ["O", 0.1659, 0.1658, 0.7924], ["Y", 0.6096, 0.9548, 0.9309], ["Y", 0.5306, 0.1461, 0.7453], ["O", 0.7809, 0.2437, 0.8328], ["Y", 0.0643, 0.9332, 0.6775], ["O", 0.845, 0.1983, 0.7055], ["O", 0.1053, 0.6235, 0.7305], ["O", 0.1423, 0.8331, 0.962], ["O", 0.8985, 0.1528, 0.7933], ["O", 0.5204, 0.1855, 0.6955], ["Y", 0.0027, 0.6553, 0.9337], ["Y", 0.8165, 0.1248, 0.871], ["Y", 0.7554, 0.9561, 0.6731], ["O", 0.1669, 0.0549, 0.9028], ["Y", 0.2696, 0.7141, 0.8042], ["O", 0.999, 0.4874, 0.959], ["Y", 0.9236, 0.7333, 0.806], ["O", 0.2101, 0.3918, 0.9593], ["O", 0.1854, 0.8307, 0.686], ["Ti", 0.9908, 0.0625, 0.808], ["O", 0.5691, 0.0149, 0.6474], ["Ti", 0.516, 0.8397, 0.739], ["O", 0.5297, 0.1396, 0.7966], ["O", 0.6508, 0.3647, 0.75], ["Ti", 0.771, 0.5779, 0.8831], ["O", 0.6334, 0.8006, 0.9591], ["O", 0.9828, 0.2476, 0.9057], ["Y", 0.4412, 0.3932, 0.868], ["Ti", 0.8655, 0.1794, 0.7453], ["Y", 0.3363, 0.398, 0.803], ["O", 0.6789, 0.0727, 0.7558], ["Y", 0.6389, 0.3533, 0.8141], ["O", 0.1288, 0.5801, 0.84], ["Y", 0.0006, 0.931, 0.8718], ["O", 0.5175, 0.5071, 0.9627], ["O", 0.5314, 0.4924, 0.7001], ["O", 0.4554, 0.9671, 0.9577], ["O", 0.9712, 0.4449, 0.6478], ["Y", 0.8443, 0.3007, 0.932], ["O", 0.4257, 0.9245, 0.7221], ["Y", 0.1332, 0.2075, 0.9285], ["Y", 0.4026, 0.9787, 0.6747], ["Y", 0.1956, 0.1573, 0.7424], ["O", 0.7851, 0.1168, 0.9597], ["Y", 0.2003, 0.847, 0.7388], ["O", 0.8484, 0.1679, 0.649], ["Y", 0.8759, 0.5098, 0.7455], ["O", 0.0021, 0.0192, 0.9587], ["O", 0.6778, 0.1346, 0.9039], ["O", 0.6504, 0.3665, 0.6468], ["Y", 0.9767, 0.3945, 0.8106], ["O", 0.3548, 0.1851, 0.9568], ["O", 0.9591, 0.3628, 0.7564], ["O", 0.3288, 0.3843, 0.7528], ["O", 0.9147, 0.7517, 0.9035], ["O", 0.4252, 0.5523, 0.846], ["O", 0.8009, 0.6587, 0.7529], ["O", 0.8395, 0.6681, 0.9609], ["Y", 0.4211, 0.2955, 0.6718], ["O", 0.6192, 0.574, 0.9007], ["Y", 0.7601, 0.2905, 0.673], ["O", 0.1755, 0.461, 0.6944], ["Y", 0.2034, 0.4935, 0.7417], ["O", 0.6808, 0.3217, 0.961], ["O", 0.1963, 0.782, 0.9061], ["Y", 0.3972, 0.5594, 0.9348], ["O", 0.5533, 0.48, 0.7946], ["O", 0.5146, 0.5032, 0.6465], ["O", 0.3527, 0.3728, 0.9113], ["O", 0.4567, 0.7382, 0.9011], ["O", 0.6777, 0.8836, 0.7199], ["Y", 0.5524, 0.3725, 0.9371], ["Y", 0.6546, 0.0402, 0.8055], ["O", 0.9215, 0.7064, 0.6452], ["Y", 0.7332, 0.5993, 0.6725], ["O", 0.8496, 0.5012, 0.6962], ["Y", 0.2811, 0.7296, 0.8716], ["O", 0.8809, 0.8945, 0.7885], ["O", 0.3058, 0.6863, 0.6499], ["O", 0.0776, 0.9303, 0.8284], ["O", 0.3158, 0.0641, 0.7589], ["O", 0.6266, 0.7784, 0.6485], ["O", 0.0704, 0.9288, 0.7267], ["Y", 0.0864, 0.6024, 0.6802], ["O", 0.8226, 0.4772, 0.9074], ["Y", 0.4004, 0.5817, 0.6742], ["Y", 0.2965, 0.0406, 0.8105], ["O", 0.4757, 0.8214, 0.7779], ["O", 0.2053, 0.4964, 0.7901], ["O", 0.8653, 0.5039, 0.7977]]}, "structure_after_r2scan": {"lattice_angstrom": [[9.567, 5.524, 0.0], [-9.567, 5.524, 0.0], [0.0, 0.0, 46.172]], "sites_fractional": [["Ga", 0.9933, 0.489, 0.6092], ["Ga", 0.1674, 0.8332, 0.6007], ["Ga", 0.997, 0.0088, 0.6088], ["Ga", 0.1809, 0.3406, 0.6076], ["Ga", 0.3305, 0.6721, 0.6101], ["Ga", 0.3293, 0.1534, 0.608], ["Ga", 0.5019, 0.5003, 0.6072], ["Ga", 0.6603, 0.8201, 0.6085], ["Ga", 0.5171, 0.0015, 0.6087], ["Ga", 0.6633, 0.3404, 0.6076], ["Ga", 0.8509, 0.674, 0.6079], ["Ga", 0.8368, 0.1682, 0.6093], ["N", 0.1599, 0.6612, 0.5945], ["N", 0.3424, 0.9946, 0.5937], ["N", 0.1693, 0.1665, 0.5943], ["N", 0.34, 0.5112, 0.5936], ["N", 0.4998, 0.8299, 0.594], ["N", 0.4912, 0.3268, 0.5937], ["N", 0.6758, 0.6636, 0.594], ["N", 0.8255, 0.9955, 0.5946], ["N", 0.6729, 0.1751, 0.5946], ["N", 0.8357, 0.501, 0.5936], ["N", 0.0073, 0.8466, 0.5929], ["N", 0.0065, 0.3306, 0.5943], ["Ga", 0.1658, 0.6636, 0.5513], ["Ga", 0.3366, 0.0012, 0.5509], ["Ga", 0.1668, 0.1667, 0.5519], ["Ga", 0.3343, 0.5019, 0.5517], ["Ga", 0.4998, 0.8325, 0.5519], ["Ga", 0.4988, 0.3327, 0.5516], ["Ga", 0.6679, 0.6664, 0.5518], ["Ga", 0.8316, 0.9994, 0.5522], ["Ga", 0.6681, 0.1683, 0.5521], ["Ga", 0.8337, 0.5, 0.5517], ["Ga", 0.9991, 0.8353, 0.5506], ["Ga", 0.0007, 0.3324, 0.5521], ["N", 0.0, 0.5, 0.5376], ["N", 0.1667, 0.8333, 0.5376], ["N", 0.0, 0.0, 0.5376], ["N", 0.1667, 0.3333, 0.5376], ["N", 0.3333, 0.6667, 0.5376], ["N", 0.3333, 0.1667, 0.5376], ["N", 0.5, 0.5, 0.5376], ["N", 0.6667, 0.8333, 0.5376], ["N", 0.5, 0.0, 0.5376], ["N", 0.6667, 0.3333, 0.5376], ["N", 0.8333, 0.6667, 0.5376], ["N", 0.8333, 0.1667, 0.5376], ["Ga", 0.0, 0.5, 0.4952], ["Ga", 0.1667, 0.8333, 0.4952], ["Ga", 0.0, 0.0, 0.4952], ["Ga", 0.1667, 0.3333, 0.4952], ["Ga", 0.3333, 0.6667, 0.4952], ["Ga", 0.3333, 0.1667, 0.4952], ["Ga", 0.5, 0.5, 0.4952], ["Ga", 0.6667, 0.8333, 0.4952], ["Ga", 0.5, 0.0, 0.4952], ["Ga", 0.6667, 0.3333, 0.4952], ["Ga", 0.8333, 0.6667, 0.4952], ["Ga", 0.8333, 0.1667, 0.4952], ["N", 0.1667, 0.6667, 0.4813], ["N", 0.3333, 1.0, 0.4813], ["N", 0.1667, 0.1667, 0.4813], ["N", 0.3333, 0.5, 0.4813], ["N", 0.5, 0.8333, 0.4813], ["N", 0.5, 0.3333, 0.4813], ["N", 0.6667, 0.6667, 0.4813], ["N", 0.8333, 1.0, 0.4813], ["N", 0.6667, 0.1667, 0.4813], ["N", 0.8333, 0.5, 0.4813], ["N", 0.0, 0.8333, 0.4813], ["N", 1.0, 0.3333, 0.4813], ["Ga", 0.1667, 0.6667, 0.4389], ["Ga", 0.3333, 1.0, 0.4389], ["Ga", 0.1667, 0.1667, 0.4389], ["Ga", 0.3333, 0.5, 0.4389], ["Ga", 0.5, 0.8333, 0.4389], ["Ga", 0.5, 0.3333, 0.4389], ["Ga", 0.6667, 0.6667, 0.4389], ["Ga", 0.8333, 1.0, 0.4389], ["Ga", 0.6667, 0.1667, 0.4389], ["Ga", 0.8333, 0.5, 0.4389], ["Ga", 0.0, 0.8333, 0.4389], ["Ga", 1.0, 0.3333, 0.4389], ["N", 0.0, 0.5, 0.4251], ["N", 0.1667, 0.8333, 0.4251], ["N", 0.0, 0.0, 0.4251], ["N", 0.1667, 0.3333, 0.4251], ["N", 0.3333, 0.6667, 0.4251], ["N", 0.3333, 0.1667, 0.4251], ["N", 0.5, 0.5, 0.4251], ["N", 0.6667, 0.8333, 0.4251], ["N", 0.5, 0.0, 0.4251], ["N", 0.6667, 0.3333, 0.4251], ["N", 0.8333, 0.6667, 0.4251], ["N", 0.8333, 0.1667, 0.4251], ["Ga", 0.0, 0.5, 0.3827], ["Ga", 0.1667, 0.8333, 0.3827], ["Ga", 0.0, 0.0, 0.3827], ["Ga", 0.1667, 0.3333, 0.3827], ["Ga", 0.3333, 0.6667, 0.3827], ["Ga", 0.3333, 0.1667, 0.3827], ["Ga", 0.5, 0.5, 0.3827], ["Ga", 0.6667, 0.8333, 0.3827], ["Ga", 0.5, 0.0, 0.3827], ["Ga", 0.6667, 0.3333, 0.3827], ["Ga", 0.8333, 0.6667, 0.3827], ["Ga", 0.8333, 0.1667, 0.3827], ["N", 0.1667, 0.6667, 0.3688], ["N", 0.3333, 1.0, 0.3688], ["N", 0.1667, 0.1667, 0.3688], ["N", 0.3333, 0.5, 0.3688], ["N", 0.5, 0.8333, 0.3688], ["N", 0.5, 0.3333, 0.3688], ["N", 0.6667, 0.6667, 0.3688], ["N", 0.8333, 1.0, 0.3688], ["N", 0.6667, 0.1667, 0.3688], ["N", 0.8333, 0.5, 0.3688], ["N", 0.0, 0.8333, 0.3688], ["N", 1.0, 0.3333, 0.3688], ["H", 0.3333, 1.0, 0.3467], ["H", 0.1667, 0.1667, 0.3467], ["H", 0.3333, 0.5, 0.3467], ["H", 0.5, 0.8333, 0.3467], ["H", 0.6667, 0.6667, 0.3467], ["H", 0.6667, 0.1667, 0.3467], ["H", 0.8333, 0.5, 0.3467], ["H", 0.0, 0.8333, 0.3467], ["H", 1.0, 0.3333, 0.3467], ["Ga", 0.995, 0.4942, 0.9983], ["Ga", 0.1613, 0.8359, 0.001], ["Ga", 0.0013, 0.0049, 0.9988], ["Ga", 0.1697, 0.3423, 0.9976], ["Ga", 0.3309, 0.6685, 0.0083], ["Ga", 0.3355, 0.1716, 0.9975], ["Ga", 0.5044, 0.5013, 0.0019], ["Ga", 0.6605, 0.8279, 0.9991], ["Ga", 0.4919, 0.0002, 0.9972], ["Ga", 0.6687, 0.3309, 0.0007], ["Ga", 0.8331, 0.6669, 0.0004], ["Ga", 0.8229, 0.1551, 0.9982], ["N", 0.1614, 0.6651, 0.0136], ["N", 0.3301, 0.0028, 0.0133], ["N", 0.1697, 0.1739, 0.0121], ["N", 0.3359, 0.503, 0.0147], ["N", 0.4986, 0.8369, 0.0136], ["N", 0.5009, 0.3327, 0.014], ["N", 0.6671, 0.6681, 0.0148], ["N", 0.829, 0.9941, 0.0133], ["N", 0.6604, 0.1601, 0.0138], ["N", 0.8341, 0.5002, 0.0142], ["N", 0.9973, 0.8372, 0.0146], ["N", 0.9956, 0.3274, 0.0122], ["Ga", 0.1632, 0.6662, 0.0568], ["Ga", 0.3338, 0.0015, 0.0555], ["Ga", 0.1674, 0.1675, 0.055], ["Ga", 0.3333, 0.498, 0.0572], ["Ga", 0.5027, 0.8368, 0.0566], ["Ga", 0.4999, 0.3321, 0.056], ["Ga", 0.6676, 0.6676, 0.0564], ["Ga", 0.8333, 0.9995, 0.0555], ["Ga", 0.666, 0.1656, 0.0557], ["Ga", 0.8333, 0.5001, 0.056], ["Ga", 0.9989, 0.8343, 0.0562], ["Ga", 0.9989, 0.3318, 0.0549], ["N", 0.0, 0.5, 0.0701], ["N", 0.1667, 0.8333, 0.0701], ["N", 0.0, 0.0, 0.0701], ["N", 0.1667, 0.3333, 0.0701], ["N", 0.3333, 0.6667, 0.0701], ["N", 0.3333, 0.1667, 0.0701], ["N", 0.5, 0.5, 0.0701], ["N", 0.6667, 0.8333, 0.0701], ["N", 0.5, 0.0, 0.0701], ["N", 0.6667, 0.3333, 0.0701], ["N", 0.8333, 0.6667, 0.0701], ["N", 0.8333, 0.1667, 0.0701], ["Ga", 0.0, 0.5, 0.1125], ["Ga", 0.1667, 0.8333, 0.1125], ["Ga", 0.0, 0.0, 0.1125], ["Ga", 0.1667, 0.3333, 0.1125], ["Ga", 0.3333, 0.6667, 0.1125], ["Ga", 0.3333, 0.1667, 0.1125], ["Ga", 0.5, 0.5, 0.1125], ["Ga", 0.6667, 0.8333, 0.1125], ["Ga", 0.5, 0.0, 0.1125], ["Ga", 0.6667, 0.3333, 0.1125], ["Ga", 0.8333, 0.6667, 0.1125], ["Ga", 0.8333, 0.1667, 0.1125], ["N", 0.1667, 0.6667, 0.1264], ["N", 0.3333, 1.0, 0.1264], ["N", 0.1667, 0.1667, 0.1264], ["N", 0.3333, 0.5, 0.1264], ["N", 0.5, 0.8333, 0.1264], ["N", 0.5, 0.3333, 0.1264], ["N", 0.6667, 0.6667, 0.1264], ["N", 0.8333, 1.0, 0.1264], ["N", 0.6667, 0.1667, 0.1264], ["N", 0.8333, 0.5, 0.1264], ["N", 0.0, 0.8333, 0.1264], ["N", 1.0, 0.3333, 0.1264], ["Ga", 0.1667, 0.6667, 0.1687], ["Ga", 0.3333, 1.0, 0.1687], ["Ga", 0.1667, 0.1667, 0.1687], ["Ga", 0.3333, 0.5, 0.1687], ["Ga", 0.5, 0.8333, 0.1687], ["Ga", 0.5, 0.3333, 0.1687], ["Ga", 0.6667, 0.6667, 0.1687], ["Ga", 0.8333, 1.0, 0.1687], ["Ga", 0.6667, 0.1667, 0.1687], ["Ga", 0.8333, 0.5, 0.1687], ["Ga", 0.0, 0.8333, 0.1687], ["Ga", 1.0, 0.3333, 0.1687], ["N", 0.0, 0.5, 0.1826], ["N", 0.1667, 0.8333, 0.1826], ["N", 0.0, 0.0, 0.1826], ["N", 0.1667, 0.3333, 0.1826], ["N", 0.3333, 0.6667, 0.1826], ["N", 0.3333, 0.1667, 0.1826], ["N", 0.5, 0.5, 0.1826], ["N", 0.6667, 0.8333, 0.1826], ["N", 0.5, 0.0, 0.1826], ["N", 0.6667, 0.3333, 0.1826], ["N", 0.8333, 0.6667, 0.1826], ["N", 0.8333, 0.1667, 0.1826], ["Ga", 0.0, 0.5, 0.225], ["Ga", 0.1667, 0.8333, 0.225], ["Ga", 0.0, 0.0, 0.225], ["Ga", 0.1667, 0.3333, 0.225], ["Ga", 0.3333, 0.6667, 0.225], ["Ga", 0.3333, 0.1667, 0.225], ["Ga", 0.5, 0.5, 0.225], ["Ga", 0.6667, 0.8333, 0.225], ["Ga", 0.5, 0.0, 0.225], ["Ga", 0.6667, 0.3333, 0.225], ["Ga", 0.8333, 0.6667, 0.225], ["Ga", 0.8333, 0.1667, 0.225], ["N", 0.1667, 0.6667, 0.2389], ["N", 0.3333, 1.0, 0.2389], ["N", 0.1667, 0.1667, 0.2389], ["N", 0.3333, 0.5, 0.2389], ["N", 0.5, 0.8333, 0.2389], ["N", 0.5, 0.3333, 0.2389], ["N", 0.6667, 0.6667, 0.2389], ["N", 0.8333, 1.0, 0.2389], ["N", 0.6667, 0.1667, 0.2389], ["N", 0.8333, 0.5, 0.2389], ["N", 0.0, 0.8333, 0.2389], ["N", 1.0, 0.3333, 0.2389], ["H", 0.3333, 1.0, 0.261], ["H", 0.1667, 0.1667, 0.261], ["H", 0.3333, 0.5, 0.261], ["H", 0.5, 0.8333, 0.261], ["H", 0.6667, 0.6667, 0.261], ["H", 0.6667, 0.1667, 0.261], ["H", 0.8333, 0.5, 0.261], ["H", 0.0, 0.8333, 0.261], ["H", 1.0, 0.3333, 0.261], ["Y", 0.0561, 0.2559, 0.6745], ["O", 0.9812, 0.0355, 0.6484], ["O", 0.3802, 0.2563, 0.831], ["O", 0.3133, 0.0953, 0.647], ["O", 0.9741, 0.1145, 0.738], ["Y", 0.5624, 0.51, 0.7481], ["Y", 0.6102, 0.7534, 0.8661], ["O", 0.3318, 0.8836, 0.8364], ["O", 0.1319, 0.7936, 0.7848], ["O", 0.7736, 0.922, 0.8974], ["O", 0.6492, 0.9362, 0.8441], ["O", 0.8021, 0.7172, 0.8511], ["Y", 0.2735, 0.9806, 0.9325], ["O", 0.6451, 0.4313, 0.8592], ["O", 0.8397, 0.8266, 0.6912], ["Y", 0.8282, 0.8408, 0.9377], ["Y", 0.8529, 0.8726, 0.7391], ["O", 0.4051, 0.665, 0.7244], ["O", 0.2016, 0.1838, 0.6941], ["O", 0.2288, 0.363, 0.6464], ["O", 0.9689, 0.0985, 0.8467], ["O", 0.1611, 0.1702, 0.7926], ["Y", 0.6021, 0.9539, 0.9306], ["Y", 0.5269, 0.1504, 0.7456], ["O", 0.7735, 0.2464, 0.8328], ["Y", 0.0616, 0.9384, 0.6779], ["O", 0.8422, 0.2095, 0.7062], ["O", 0.0991, 0.628, 0.7307], ["O", 0.1386, 0.8323, 0.9621], ["O", 0.8943, 0.1585, 0.7932], ["O", 0.5204, 0.1889, 0.6955], ["Y", 0.9954, 0.6575, 0.9337], ["Y", 0.8056, 0.1261, 0.8713], ["Y", 0.7482, 0.9585, 0.6727], ["O", 0.1536, 0.0528, 0.9035], ["Y", 0.2615, 0.7195, 0.8044], ["O", 0.9911, 0.4884, 0.9587], ["Y", 0.9131, 0.7369, 0.8058], ["O", 0.2104, 0.3965, 0.9592], ["O", 0.1819, 0.8349, 0.6861], ["Ti", 0.9847, 0.0666, 0.8081], ["O", 0.563, 0.0057, 0.6478], ["Ti", 0.5088, 0.8416, 0.7388], ["O", 0.5226, 0.1418, 0.7967], ["O", 0.6445, 0.3699, 0.7503], ["Ti", 0.7614, 0.5813, 0.8836], ["O", 0.6287, 0.8006, 0.959], ["O", 0.9741, 0.2483, 0.9056], ["Y", 0.4345, 0.3948, 0.868], ["Ti", 0.8616, 0.1863, 0.7457], ["Y", 0.3311, 0.4038, 0.8032], ["O", 0.6756, 0.0784, 0.7561], ["Y", 0.6314, 0.3565, 0.8142], ["O", 0.1218, 0.5855, 0.8401], ["Y", 0.9901, 0.9329, 0.8717], ["O", 0.5164, 0.504, 0.9623], ["O", 0.5275, 0.4957, 0.7003], ["O", 0.4499, 0.9663, 0.9579], ["O", 0.967, 0.4491, 0.6481], ["Y", 0.8363, 0.301, 0.9323], ["O", 0.4201, 0.9286, 0.7222], ["Y", 0.1276, 0.2113, 0.9285], ["Y", 0.3998, 0.9813, 0.6748], ["Y", 0.1913, 0.163, 0.7426], ["O", 0.7812, 0.1174, 0.9596], ["Y", 0.1957, 0.8521, 0.7389], ["O", 0.8432, 0.1706, 0.6494], ["Y", 0.8702, 0.5157, 0.7459], ["O", 0.0005, 0.0229, 0.959], ["O", 0.6671, 0.1364, 0.9044], ["O", 0.645, 0.3668, 0.6466], ["Y", 0.9708, 0.3997, 0.811], ["O", 0.3519, 0.1842, 0.957], ["O", 0.9536, 0.3695, 0.7574], ["O", 0.3237, 0.3899, 0.7531], ["O", 0.9055, 0.7525, 0.9034], ["O", 0.4177, 0.5548, 0.8463], ["O", 0.7963, 0.6653, 0.754], ["O", 0.8375, 0.6752, 0.9611], ["Y", 0.4208, 0.2974, 0.6723], ["O", 0.6085, 0.577, 0.9008], ["Y", 0.7589, 0.2996, 0.6736], ["O", 0.167, 0.4626, 0.6951], ["Y", 0.1959, 0.4971, 0.7424], ["O", 0.6752, 0.3214, 0.9614], ["O", 0.1876, 0.7847, 0.9058], ["Y", 0.402, 0.5617, 0.9339], ["O", 0.5483, 0.4863, 0.7948], ["O", 0.5059, 0.5021, 0.6466], ["O", 0.347, 0.3692, 0.9112], ["O", 0.4512, 0.741, 0.9014], ["O", 0.6718, 0.8887, 0.7197], ["Y", 0.549, 0.369, 0.9364], ["Y", 0.6511, 0.0463, 0.8056], ["O", 0.9181, 0.7088, 0.6456], ["Y", 0.7264, 0.609, 0.6722], ["O", 0.845, 0.5094, 0.6964], ["Y", 0.2746, 0.7321, 0.8717], ["O", 0.8722, 0.9, 0.7884], ["O", 0.3051, 0.6885, 0.6498], ["O", 0.0678, 0.9345, 0.8282], ["O", 0.3115, 0.0697, 0.7587], ["O", 0.6355, 0.779, 0.648], ["O", 0.0656, 0.9337, 0.7271], ["Y", 0.079, 0.6065, 0.6807], ["O", 0.8077, 0.4773, 0.9083], ["Y", 0.3867, 0.5756, 0.6746], ["Y", 0.2884, 0.0443, 0.81], ["O", 0.4666, 0.8258, 0.7776], ["O", 0.199, 0.5014, 0.7906], ["O", 0.8584, 0.5085, 0.7982]]}, "definitions": "The barrier for holes is the channel's valence edge less the insulator's, and that for electrons is the insulator's conduction edge less the channel's. By our own rule, the glass's valence edge passes over one filled level for every 20 anions, which in oxides usually puts it 0.2 to 0.7 eV under the highest, and with nitrogen can put it further. Its conduction edge passes over up to as many empty levels that are spread over fewer than ten atoms.", "run_times": ["r²SCAN and HSE06 on the channel's crystal (4 atoms): 11 s on 16 vCPUs (Intel Xeon).", "melt, quench and vibrations of the glass with PET-MAD, 6 runs (102 atoms): 833 to 969 s each on 4 vCPUs (Intel Xeon).", "r²SCAN relaxation of the glass in the DFT code, 6 runs (102 atoms): 126 to 508 s each on 16 vCPUs (AMD EPYC, Intel Xeon).", "levels of the glass in the DFT code, once with HSE06 and twice with dielectric-dependent PBE0, 6 runs (102 atoms): 222 to 388 s each on 16 vCPUs (AMD EPYC, Intel Xeon).", "melt and quench of the insulator on the channel with PET-MAD, 10 runs (279 atoms): 524 to 1,206 s each on 16 vCPUs (AMD EPYC, Intel Xeon).", "r²SCAN relaxation of the stack in the DFT code, 10 runs (369 atoms): 256 to 1,077 s each on 16 vCPUs (AMD EPYC, Intel Xeon)."]}